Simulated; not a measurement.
{"formula": "HfTi3N4", "space_group": "Pm-3m", "property": "dilute substitutional solute", "of": {"solute": "Nb"}, "method": {"name": "r²SCAN supercell, relaxed in a fixed cell and corrected for its strain", "program": "dft", "known_error": "In pure non-magnetic metals, plain r²SCAN missed 22 measured heats of solution by 0.13 eV on average and up to 0.5, 32 changes of volume by 0.6 Å³ and up to 3.8, with transition metals' the worst, and 18 bindings with a vacancy by 0.07 eV and up to 0.2, and all three heats at saturation were 0.3 to 0.7 eV too high; no compound was checked."}, "notes": ["One atom of Nb took the place of one of Hf or Ti or N in a supercell of 72 atoms that repeats every 9.7 Å, and the atoms were relaxed in the fixed cell. Each of four unlike sites was calculated.", "No site between the atoms was calculated. Each relaxation kept its starting symmetry, so a lower form with less would have been missed. Zero-point motion and the entropy of vibrations are left out.", "An element's sites are numbered in the order in which the structure lists them.", "The values leave out spin–orbit coupling."], "caution": "The crystal's structure or ground state is in some doubt; see the notes after the results.", "structure": {"cell": {"a": 4.325}, "sites": [["Hf", "1a", 0, 0, 0], ["Ti", "3c", 0, 0.5, 0.5], ["N", "1b", 0.5, 0.5, 0.5], ["N", "3d", 0.5, 0, 0]], "relaxed_in": "r²SCAN", "starting_structure": "an ordered model of a disordered alloy, made by putting other elements into a structure from the Materials Project or the Crystallography Open Database and relaxing it with the learned potential PET-OMat"}, "values": {"replaces": "Hf", "heat_of_solution_from_its_element_eV": -0.86, "chemical_potential_of_the_replaced_atom_for_that_heat_from_its_element_eV": -2.08, "heat_of_solution_at_saturation_eV": 0.05, "change_of_volume_Å3_per_solute_atom": -2.1}, "ground_state": {"method": "r²SCAN", "program": "dft", "energy_above_hull_meV_per_atom": 37, "magnetic_order": "none"}, "notes_on_the_results": {"notes": ["Its heat of solution on Hf is −0.86 eV, counted from bcc Nb (space group Im-3m), so dissolving it gives off heat. That is for the growth of the host that favours the solute most, with a chemical potential, counted from the element at 0 K, of −2.08 eV for Hf, in equilibrium with solid TiN from the Materials Project and solid Hf₁₁N₁₂ from OQMD. It would be −0.62 eV on Ti, 8.28 eV on N1 and 11.36 eV on N2, in the growth that favours each. So those differences aren't site preferences. In a growth in which the host is poorest in Hf, the Nb prefers the site of Hf to that of Ti by 0.23 eV. In a growth in which the host is poorest in Ti, the Nb prefers the site of Hf to that of Ti by 0.23 eV. In a growth in which the host is poorest in N, the Nb prefers the site of Hf to that of Ti by 0.23 eV. At saturation the heat on Hf is 0.05 eV, with chemical potentials, counted from the elements at 0 K, of −0.49 eV for Nb and −1.67 eV for Hf, in equilibrium with solid TiN from the Materials Project and solid NbN from the Materials Project. The higher that is, the less dissolves. The host lies 37 meV per atom above its competing phases, which set the chemical potentials. Its own atoms' are on average that much higher, and one element's may be several times that, which would shift the heats.", "Relaxing moves the nearest atoms: 6 N by under 0.01 Å on average. By the cell's stress and the host's bulk modulus, each atom of Nb would shrink the crystal by 2.1 Å³, or 20% of a mean atom's volume. The Nb has next to no moment.", "The remaining notes are on the crystal's structure and ground state.", "Another structure of this formula, one from Alexandria in space group Cmmm, lies 6 meV per atom below the crystal."]}, "run_times": {"this_property": ["Choice of a supercell: 2 s on 16 vCPUs (AMD EPYC).", "r²SCAN single point, 11 runs: from 27 s (8 atoms, 1,944 k-points) to 5.7 min (72 atoms, 6×6×6 k-mesh) on 16 vCPUs (AMD EPYC), summing to 17 min.", "r²SCAN relaxation in a fixed cell, 8 runs (72 atoms, 3×3×3 k-mesh): from 20 s (4 steps) to 68 s (5 steps) on 16 vCPUs (AMD EPYC), summing to 5.9 min.", "Together these used 6.1 vCPU-hours.", "Its runs, timed or not, include those on the perfect crystal, but not any shared ones behind its elements' energies and its competing phases."]}}